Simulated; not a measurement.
{"formula": "Hf3NiCu2Zn3", "space_group": "P-62m", "property": "optical response and colour of a metal", "method": {"name": "r²SCAN", "program": "dft", "known_error": "In our tests on 21 metals, its reflectance near 633 nm missed the measured one by 4 percentage points in the median, but by 19 to 28 in copper, TiN and AuAl₂, and in an earlier test by 38 in VN."}, "notes": ["The spectrum is that of independent particles, without local fields or spin–orbit coupling. The free electrons' damping isn't calculated, but taken as 0.1 eV. The transitions between bands are smeared by 0.1 eV, and their lifetimes, which would smooth peaks and dips, are left out.", "A reflectance is a flat surface's at normal incidence, and the colour is that of its mirror reflection in daylight. They and ε are means over polarisations. The film is free-standing and has that mean ε, and the sunlight is AM1.5G. The sphere is far smaller than the wavelength, and a value for a range is a mean over photon energy.", "r²SCAN puts the filled d bands of Cu too high, so any transitions from them begin too low, in a true metal by some tenths of an eV.", "The lowest plasmon is taken as the first energy at which ε₁ rises through zero with an ε₂ under 2, or under 5 if that zero is sharp. The strongest peak of energy loss can lie far higher. Over 8 eV ε₁ often grazes zero, so the plasmon can be many eV wide, and another zero could have counted. Its energy hasn't been tested against measurement."], "caution": "The crystal's structure or ground state is in some doubt; see the notes after the results.", "values": {"unscreened_plasma_energy_of_free_electrons_eV": 3.58, "least_unscreened_plasma_energy_over_polarisations_eV": 2.39, "polarisation_of_plasmon_and_onset": "along c", "lowest_plasmon_eV": 15.21, "interband_onset_eV": null, "reflectance_percent": {"450 nm": 56, "550 nm": 58, "633 nm": 56, "650 nm": 56}, "permittivity_at_633_nm": {"ε1": 3.0, "ε2": 25}, "interband_ε2": {"0.5 eV": 64, "0.75 eV": 42, "1 eV": 23, "1.25 eV": 16, "1.5 eV": 21, "2 eV": 25, "3 eV": 12, "5 eV": 7.5}, "colour_CIELAB": {"L*": 81, "a*": -4, "b*": 1, "C*": 4}, "sunlight_absorbed_by_an_opaque_piece_percent": 43, "daylight_through_a_10_nm_film_percent": 17, "width_of_hyperbolic_range_eV": 0.0, "absorption_of_a_small_sphere_in_water_um2_per_um3": {"400 to 700 nm": 15, "700 to 1350 nm": 5.6}, "mean_interband_ε2_from_800_to_2500_nm": 30}, "structure": {"cell": {"a": 6.733, "c": 3.542}, "sites": [["Hf", "3f", 0.4014, 0, 0], ["Ni", "1a", 0, 0, 0], ["Cu", "2d", "1/3", "2/3", 0.5], ["Zn", "3g", 0.7449, 0, 0.5]], "relaxed_in": "r²SCAN", "starting_structure": "a calculated one from the Open Quantum Materials Database"}, "ground_state": {"method": "r²SCAN", "program": "dft", "energy_above_hull_meV_per_atom": 42, "magnetic_order": "none"}, "notes_on_the_results": {"notes": ["The free electrons' plasma energy is 3.58 eV (2.4 across c and 5.2 along c). The plasmon is given for light polarised along c, where the crystal conducts best. That polarisation's ε₁ first rises through zero at 1.48 eV, but with an ε₂ of 12 that is too damped to count as a plasmon. The lowest zero that is sharp, or has little loss, is the plasmon at 15.21 eV.", "Up to 8 eV, the mean ε₂ of the transitions between bands has a local peak of 27 at 1.8 eV. For light polarised along c, the ε₂ of the transitions between bands is already over 1 at 0.3 eV, the lowest energy that is looked at, so no onset is given. A clear window, in which it stays under 1 just above the plasmon, is looked for only where the plasmon lies under 5 eV.", "At 633 nm, depending on the polarisation, it reflects 58% across c and 51% along c, a contrast of 6 points by the unrounded values.", "The absorption of a small sphere of it in water has no strong, clear peak between 0.5 and 5 eV, but rises to 59 μm² per μm³ by 5 eV. The sphere's plasmon needs ε₁ near −3.5 and a small ε₂.", "From 4.64 eV to 5.06 eV, ε₁ is negative for one polarisation and positive for another, and that is the widest of several such stretches. But to count as hyperbolic it has to be larger in size than ε₂ in both, and no such range is 0.05 eV wide. Within that stretch it comes nearest at 4.77 eV, where ε is −0.60 + 8.6i across c and 0.68 + 9.1i along c.", "The remaining notes are on the crystal's structure and ground state.", "Started from a learned potential's guess instead, DFT relaxes the crystal into another form, with space group P-62m and 15.47 Å³ per atom, which is 6 meV per atom lower, and which the energy above the hull doesn't count."]}, "run_times": {"this_property": ["r²SCAN single point with independent-particle optics (9 atoms, 588 k-points, 150 bands, k·p interpolation between the k-points): 1.8 min on 4 vCPUs (AMD EPYC)."]}}